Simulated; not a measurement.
{"reaction": "SiF4(thf) → SiF4 + THF", "what": "Loss of thf from tetrafluoro(tetrahydrofuran)silicon as a neutral molecule, in the gas", "ligands": {"thf": "tetrahydrofuran"}, "about": "Each species is calculated as one uncharged molecule in vacuum, in its lowest form found, whatever its form in a real solid, liquid or vapour. Molecules are chosen to fill series, and some have never been made.", "series": ["Loss of thf from MF4(thf) as a neutral molecule, in the gas", "Loss of L from SiF4L as a neutral molecule, in the gas"], "method": {"program": "The DFT code, in Gaussian basis sets, with all electrons and scalar relativity (X2C).", "structures": "Shapes, conformers and spins were searched with the learned potential OrbMol-v2. The lowest few of each spin were then relaxed in PBE0-D3(BJ), which also gave the harmonic vibrations. That used x2c-TZVPPall on C and H, and the energies' basis on other atoms.", "energies": "Single points on those structures, each with a search for lower electronic states, in x2c-TZVPPall (quadruple zeta from K on) with added diffuse functions, and with no counterpoise correction. Open shells are unrestricted, and so is a singlet where that lowers it. Each species has the spin that is lowest in ωB97M-V, which is the main method. ωB97M(2) is a double hybrid.", "CCSD(T)": "On restricted Hartree–Fock orbitals, in x2c-TZVPPall, plus MP2's change on going to x2c-QZVPPall with added diffuse functions. Hf to Hg instead have cc-pwCVTZ-PP and cc-pwCVQZ-PP, with core potentials. The valence is correlated, with any shells just under it, and the rest is frozen. It isn't extrapolated to a complete basis.", "thermal_terms": "An ideal gas at 1 bar, of rigid rotors with PBE0-D3(BJ)'s unscaled harmonic vibrations. The entropy of modes under about 100 cm⁻¹ is damped by Grimme's formula. Only one conformer counts, so entropies and free energies of floppy molecules are rough. All the methods share these terms, and the spin–orbit shift.", "charges_and_bond_orders": "Intrinsic charges and spin populations come from the DFT code's own form of intrinsic atomic orbitals, and bond orders are Wiberg–Mayer indices in similar orbitals.", "spin_orbit_coupling": "Only degenerate radicals' first-order lowering is counted, from their PBE0 orbitals, or for a free atom from the DFT code's built-in PBE atom."}, "check_against_measurements": "This reaction counts as unchecked, as the check had too few cases like it. On 25 measured binding enthalpies of neutral ligands (mostly CO on transition metals, and amines and ethers on group 13), ωB97M-V is off by a mean of 13 kJ/mol (12%), and misses the marks that were set beforehand.", "check_of_the_search": "Of 139 random reactions that were searched again, with 2.5 times the effort and other random starts, 0 of 263 species and 2 of 32 saddles came out over 4 kJ/mol lower. The largest fall in a barrier was 41 kJ/mol (13%). The reaction enthalpies moved by a mean of 0.1 kJ/mol (0.04%). That leaves out 1 whose repeat hadn't ended.", "products_less_reactants": {"enthalpy_at_298_K_kJ_per_mol": {"ωB97M-V": 28.6, "PBE0-D3(BJ)": 21.3, "r²SCAN-D4": 27.7, "ωB97M(2)": 24.2, "CCSD(T)": 22.0}, "agreement": "The 5 values agree on its sign. They span 7 kJ/mol, or 26% of ωB97M-V's.", "its_parts_kJ_per_mol": {"ωB97M-V electronic energy": 35.4, "spin–orbit shift": 0.0, "PBE0-D3(BJ) zero-point energy": -6.4, "heating to 298 K": -0.4}, "PBE0-D3(BJ)_entropy_at_298_K_J_per_mol_K": 148, "ωB97M-V_Gibbs_energy_at_1_bar_kJ_per_mol": {"298 K": -16, "500 K": -47, "700 K": -78}, "D3(BJ)_dispersion's_part_of_PBE0's_value_kJ_per_mol": 12.4}, "the_broken_bond_in_PBE0-D3(BJ)": {"ligand": "thf", "distances_Å": {"Si–O": 2.151}, "bond_order": 0.25, "relaxed_force_constant_N_per_m": 14, "ligand's_intrinsic_charge_e": 0.16, "ligand's_Bader_charge_e": 0.05, "electronic_energy_to_part_the_unrelaxed_fragments_kJ_per_mol": 89, "their_relaxation_afterwards_kJ_per_mol": {"the rest": -58, "the ligand": -2}}, "ceilings_on_the_rate": {"method": "A rough ceiling, as no path was searched: the equilibrium constant, times the rate at which the two products would rejoin if every collision of hard spheres 5 Å across did so, and at most kT/h. A barrier to rejoining, a change of spin or the need to line up makes the real rate lower, perhaps by powers of ten. It's the forward rate alone, in the high-pressure limit, so a small molecule at a reactor's pressure can be far slower, and a surface far faster. The rates aren't checked against measurements, and an error of 10 kJ/mol changes one 8-fold at 300 °C. The methods share their entropies, whose error can be tenfold too, and isn't in the spread.", "200 °C": "In every method it's at the cap that kT/h sets, 10^13.0 per s, so the energies don't limit it.", "300 °C": "In every method it's at the cap that kT/h sets, 10^13.1 per s, so the energies don't limit it.", "400 °C": "In every method it's at the cap that kT/h sets, 10^13.1 per s, so the energies don't limit it."}, "species": [{"species": "SiF4(thf)", "name": "tetrafluoro(tetrahydrofuran)silicon", "formula": "C4H8F4OSi", "spin": "singlet", "starts_relaxed": {"by the learned potential": 40, "by DFT, until clearly higher": 4}, "in_PBE0-D3(BJ)": {"bonds_to_the_centre": [{"ligand": "F", "count": 3, "distances_Å": {"Si–F": 1.581}, "bond_order": 0.66, "relaxed_force_constant_N_per_m": 495, "ligand's_intrinsic_charge_e": -0.56}, {"ligand": "F", "count": 1, "distances_Å": {"Si–F": 1.593}, "bond_order": 0.65, "relaxed_force_constant_N_per_m": 482, "ligand's_intrinsic_charge_e": -0.57}, {"ligand": "thf", "count": 1, "distances_Å": {"Si–O": 2.151}, "bond_order": 0.25, "relaxed_force_constant_N_per_m": 14, "ligand's_intrinsic_charge_e": 0.16}], "angles_degrees": {"F–Si–F": [99, 100, 116, 117, 119], "F–Si–O": [80, 82, 179]}, "centre's_charge_e": {"intrinsic": 2.08, "Bader": 3.35}, "dipole_moment_D": 5.79, "highest_filled_level_eV": -8.58, "orbital_gap_eV": 8.15, "zero_point_energy_kJ_per_mol": 346.8, "entropy_at_298_K_J_per_mol_K": 433, "strongest_harmonic_infrared_bands_[cm⁻¹,km/mol]": [[398, 93], [874, 404], [977, 227], [999, 148], [1096, 105]], "atoms_Å": "Si 0.000 0.000 0.000; F 0.576 -1.249 -0.780; F -0.497 1.261 -0.816; F -1.413 -0.596 0.434; F 0.617 0.281 1.433; C 4.143 1.056 0.035; C 3.655 2.327 -0.648; C 2.157 2.204 -0.486; O 1.894 0.798 -0.636; C 3.095 0.038 -0.373; H 4.143 1.187 1.118; H 5.145 0.756 -0.271; H 4.046 3.237 -0.195; H 3.923 2.326 -1.707; H 1.833 2.522 0.509; H 1.573 2.728 -1.239; H 2.881 -0.695 0.403; H 3.353 -0.487 -1.294"}}, {"species": "SiF4", "name": "silicon tetrafluoride", "formula": "F4Si", "spin": "singlet", "starts_relaxed": {"by the learned potential": 16, "by DFT, until clearly higher": 3}, "in_PBE0-D3(BJ)": {"bonds_to_the_centre": [{"ligand": "F", "count": 4, "distances_Å": {"Si–F": 1.561}, "bond_order": 0.7, "relaxed_force_constant_N_per_m": 631, "ligand's_intrinsic_charge_e": -0.54}], "angles_degrees": {"F–Si–F": [109]}, "centre's_charge_e": {"intrinsic": 2.17, "Bader": 3.35}, "dipole_moment_D": 0.0, "highest_filled_level_eV": -12.8, "orbital_gap_eV": 12.28, "zero_point_energy_kJ_per_mol": 33.0, "entropy_at_298_K_J_per_mol_K": 284, "strongest_harmonic_infrared_bands_[cm⁻¹,km/mol]": [[379, 132], [1026, 688]], "atoms_Å": "Si 0.000 0.000 0.000; F -0.203 -1.107 -1.082; F -1.383 0.619 0.378; F 0.654 -0.628 1.271; F 0.932 1.117 -0.567"}}, {"species": "THF", "name": "tetrahydrofuran", "formula": "C4H8O", "smiles": "C1CCOC1", "spin": "singlet"}], "run_times": ["search over shapes, conformers and spins, with the learned potential OrbMol-v2, 3 runs (5 to 18 atoms): 16 to 86 s each on 4 vCPUs (AMD EPYC).", "PBE0-D3(BJ) relaxations and vibrations, in the DFT code (18 atoms): 217 s on 8 vCPUs (AMD EPYC).", "single points in four functionals, with PBE0's charges and bond orders, in the DFT code, 2 runs (18 atoms): 84 to 195 s each on 8 vCPUs (AMD EPYC, Intel Xeon).", "PBE0-D3(BJ) relaxation along soft imaginary modes, and vibrations, in the DFT code (18 atoms): 184 s on 8 vCPUs (AMD EPYC).", "PBE0-D3(BJ) relaxations and vibrations, in the DFT code, 2 runs (5 to 13 atoms): 22 to 29 s each on 4 vCPUs (AMD EPYC).", "single points in four functionals, with PBE0's charges and bond orders, in the DFT code, 2 runs (5 to 13 atoms): 13 to 46 s each on 4 vCPUs (AMD EPYC).", "CCSD(T) in a triple-zeta basis, and MP2 in a quadruple-zeta one, in the DFT code, 2 runs (13 to 18 atoms): 18 to 529 s each on 16 vCPUs (AMD EPYC).", "CCSD(T) in a triple-zeta basis, and MP2 in a quadruple-zeta one, in the DFT code (5 atoms): 8 s on 8 vCPUs (AMD EPYC).", "PBE0-D3(BJ) single points of the two unrelaxed fragments, in the DFT code (5 atoms): 8 s on 4 vCPUs (Intel Xeon)."]}